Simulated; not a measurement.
{"formula": "Ti4RuZn3", "space_group": "P4/mmm", "property": "orbital make-up of the electronic states", "method": {"name": "r²SCAN, with Löwdin's projections of the states", "program": "our DFT code", "known_error": "In our tests on 61 crystals, our DFT code and VASP agreed within 0.05 eV on a centre and 1 point on a share nine times in ten, but another choice of orbitals often changes a share by 10 to 60% of itself, and typically moves a centre by 0.1 eV, or by 0.3 for an early metal's d and 0.7 for a metal's p."}, "notes": ["Our DFT code projects the states on free atoms' orbitals, made orthogonal by Löwdin's method, and our own script averages over energy, so counts and shares are approximate.", "A shell's centre is the mean energy of the middle 80% of its filled states, over all its element's atoms, and its marks are the means around their 10% and 90% points. Its count includes its share of the bonds, so a formally empty shell has one too.", "In our tests against measurement (in arXiv:1505.05245 and arXiv:2007.11150), r²SCAN put the d states of Zn and Cd 1.6 to 3.2 eV too high.", "Energies are from the Fermi level, and states are counted down to −12 eV, or −17 for Ti 3d and Zn 3d. A shell may have gaps between its marks, so its centre is a mean and needn't be a level. Weight in a distant band can pull a mark far out, and the centre too.", "Densities of states are of both spins, and are converged to about 5%, except beside narrow peaks and in dips. Those at the Fermi level are averaged over about 0.1 eV, so beside a steep edge they take in its tail.", "The rest of the states lies in shells that aren't named, such as most elements' outer s, or in no orbital, as between the atoms. Most metals' empty p shells aren't projected on, so their neighbours' counts and shares take in part of that weight."], "caution": "The crystal's structure or ground state is in some doubt; see the notes after the results.", "values": {"filled_shells": {"Ti 3d": {"electrons_per_atom": 3.1, "centre_eV": -1.71, "lower_mark_eV": -4.6, "upper_mark_eV": -0.3}, "Ru 4d": {"electrons_per_atom": 7.4, "centre_eV": -3.06, "lower_mark_eV": -4.4, "upper_mark_eV": -1.8}, "Zn 3d": {"electrons_per_atom": 9.9, "centre_eV": -7.33, "lower_mark_eV": -7.5, "upper_mark_eV": -7.1}}, "states_at_the_fermi_level_per_eV_per_atom": 0.33, "mean_states_per_eV_per_atom_in_ranges_from_the_fermi_level": {"−1.5 to 0 eV": 0.74, "−0.3 to 0 eV": 0.61, "0 to 0.3 eV": 0.3, "0 to 1.5 eV": 1.07}, "shares_at_the_fermi_level_percent": {"Ti 3d": 83, "Ru 4d": 4, "Zn 3d": 1, "the rest": 12}, "states_at_the_fermi_level_per_eV_per_atom_of_its_element": {"Ti 3d": 0.55, "Ru 4d": 0.092, "Zn 3d": 0.008}}, "structure": {"cell": {"a": 3.1, "c": 12.503}, "sites": [["Ti", "2g", 0, 0, 0.1199], ["Ti", "2g", 0, 0, 0.3734], ["Ru", "1c", 0.5, 0.5, 0], ["Zn", "1d", 0.5, 0.5, 0.5], ["Zn", "2h", 0.5, 0.5, 0.2468]], "relaxed_in": "r²SCAN", "starting_structure": "a calculated one from the Alexandria database"}, "ground_state": {"method": "r²SCAN", "program": "our DFT code", "energy_above_hull_meV_per_atom": 35, "magnetic_order": "antiferromagnetic", "kind_of_order_is_decided_in_this_method": false}, "notes_on_the_results": {"notes": ["Within 1.5 eV of the Fermi level the density of states, per eV and atom and averaged over about 0.1 eV, is highest (1.85) at +1.30 eV. Within 1.5 eV of the Fermi level it is lowest (0.24) at +0.10 eV.", "The remaining notes are on the crystal's structure and ground state.", "The magnetic order is undecided, since the lowest states are too close to rank with confidence. Only some starts reach its moments, and DFT often gives such a metal moments that the real one lacks, so this one's may not be real."]}, "run_times": {"this_property": ["Our DFT code, r²SCAN single point with density of states (8 atoms, 363 k-points, 2,646-point k-mesh for the density of states, spin-polarised): 58 s on 16 vCPUs (AMD EPYC)."]}}